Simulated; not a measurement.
{"formula": "MnScGaS4", "space_group": "Pnma", "property": "band gap", "method": {"name": "HSE06, without phonons or spin–orbit coupling", "program": "dft", "known_error": "In our tests on eight chalcogenides of divalent manganese, HSE06 missed the measured gap by 0.3 eV on average, and was about 1 eV too narrow in the one oxide."}, "notes": ["The remaining notes are on the crystal's structure and ground state.", "r²SCAN can choose the wrong magnetic order, or give one to a crystal that really has none."], "structure": {"cell": {"a": 12.832, "b": 7.389, "c": 6.089}, "sites": [["Mn", "4a", 0, 0, 0], ["Sc", "4c", 0.2336, 0.25, 0.5034], ["Ga", "4c", 0.4115, 0.25, 0.9247], ["S", "4c", 0.0706, 0.25, 0.7434], ["S", "4c", 0.4098, 0.25, 0.2905], ["S", "8d", 0.1687, 0.5113, 0.2519]], "relaxed_in": "r²SCAN", "starting_structure": "a calculated one from the Materials Project"}, "values": {"band_gap_eV": 2.26, "gap_type": "direct", "valence_top_at": "Γ", "conduction_bottom_at": "Γ", "least_direct_gap_eV": 2.26}, "ground_state": {"method": "r²SCAN", "program": "dft", "energy_above_hull_meV_per_atom": 21, "band_gap_eV": 1.26, "magnetic_order": "antiferromagnetic"}, "run_times": {"this_property": ["HSE06 single point with band energies (28 atoms, 18 k-points, bands at 6 k-points, spin-polarised): 46 s on 32 vCPUs (AMD EPYC)."]}}